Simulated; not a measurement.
{"formula": "CuSnVS4", "space_group": "Imma", "property": "electronic permittivity and Born charges", "method": {"name": "HSE06 perturbation theory, with the ions held, on the structure from r²SCAN, in its magnetic order", "program": "dft", "known_error": "In our tests of HSE06 on 15 magnetic insulators, beside four in which it gave no value or didn't finish, the electronic permittivity was typically 6% from the measured one, and no crystal's mean error was much over 10%, except in two compounds of Eu, whose values were 20 and 51% too high."}, "notes": ["HSE06, or a U, can also open a gap in a crystal that is really a metal, and an insulator's response then doesn't apply to it.", "The indices and the reflectance, at normal incidence, hold well below the gap and above the vibrations, and the polarisability is by Clausius and Mossotti's relation. A single permittivity is a mean over directions, and the single index and the reflectance follow from the mean electronic permittivity. The principal indices are listed lowest first, and the birefringence is their spread.", "Tensors have x along a and y in the plane of a and b, and a Born tensor is that of the atom at its site's listed position, with a row for each direction of the field. An element's sites are numbered in the structure's order.", "The structure's stability wasn't tested in HSE06.", "The remaining notes are on the crystal's structure and ground state.", "r²SCAN can give a metal moments that are too large, or that the real one lacks, and can choose the wrong order."], "caution": "Some of these results are doubtful; see the notes after them.", "structure": {"cell": {"a": 7.023, "b": 7.316, "c": 10.385}, "sites": [["Cu", "4e", 0, 0.25, 0.6328], ["Sn", "4a", 0, 0, 0], ["V", "4c", 0.25, 0.25, 0.25], ["S", "8h", 0, 0.0153, 0.2469], ["S", "8i", 0.2461, 0.25, 0.4874]], "relaxed_in": "r²SCAN", "starting_structure": "a calculated one from the Materials Project"}, "values": {"electronic_permittivity": 8.74, "refractive_index": 2.96, "principal_refractive_indices": [2.837, 2.959, 3.067], "birefringence": 0.231, "reflectance_below_the_gap": 0.244, "electronic_polarisability_Å3_per_formula_unit": 22.9, "electronic_permittivity_tensor": [[9.41, 0, 0], [0, 8.76, 0], [0, 0, 8.05]], "born_charges_e": [{"site": "Cu", "mean": 0.74, "tensor": [[0.68, 0, 0], [0, 0.83, 0], [0, 0, 0.72]]}, {"site": "Sn", "mean": 4.05, "tensor": [[3.3, 0, 0], [0, 4.8, 1.43], [0, 0.9, 4.06]]}, {"site": "V", "mean": 3.01, "tensor": [[4.84, 0, 0.35], [0, 2.35, 0], [0.48, 0, 1.83]]}, {"site": "S1", "mean": -2.09, "tensor": [[-2.85, 0, 0], [0, -1.93, -0.36], [0, -0.2, -1.49]]}, {"site": "S2", "mean": -1.81, "tensor": [[-1.56, 0, -0.08], [0, -2.06, 0], [-0.06, 0, -1.82]]}]}, "ground_state": {"method": "r²SCAN", "program": "dft", "energy_above_hull_meV_per_atom": 0, "magnetic_order": "antiferromagnetic"}, "notes_on_the_results": {"notes": ["Those differ slightly, which adds to the error of any difference between the runs, and can by itself fail a check.", "The field's first k-mesh was too coarse, so HSE06's response is from a finer one.", "The crystal has no gap in r²SCAN, and a separate run found one of 0.74 eV in HSE06. That gap is without spin–orbit coupling, which could narrow or close it.", "Where the gap without exact exchange is narrow or closed, as it is here, HSE06's electronic permittivity can be far off.", "The remaining notes are on the crystal's structure and ground state.", "The ground state's bands, in r²SCAN, touch or overlap only slightly, and that functional can close a real gap."]}, "run_times": {"this_property": ["HSE06 single point (28 atoms, 3×3×3 k-mesh, spin-polarised): 2.0 min on 16 vCPUs (Intel Xeon).", "HSE06 DFPT permittivity and Born charges with their ground state (28 atoms, 3×3×3 k-mesh, spin-polarised): 2.1 h on 32 vCPUs (Intel Xeon).", "PBEsol+U single point, 6 runs (28 atoms, 24 k-points, spin-polarised): 42 to 70 s each on 4 vCPUs (Intel Xeon), summing to 5.6 min.", "PBEsol+U single point (28 atoms, 180 k-points, spin-polarised): 89 s on 16 vCPUs (Intel Xeon).", "PBEsol+U search for the lowest filling of the orbitals (28 atoms, 4 k-points, spin-polarised, light settings): 3.9 min on 4 vCPUs (Intel Xeon).", "PBEsol+U single point with band energies, 3 runs (28 atoms, 180 k-points, spin-polarised): from 16 s (bands at 17 k-points) to 89 s (bands at 108 k-points) on 16 vCPUs, summing to 2.0 min.", "HSE06 DFPT permittivity and Born charges with their ground state (28 atoms, 64 k-points, further k-points of its own for the field's response, spin-polarised): 5.1 h on 32 vCPUs (Intel Xeon).", "Together these used 234 vCPU-hours."]}}